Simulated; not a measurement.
{"formula": "YPd6Zn5", "space_group": "Cmmm", "property": "relaxed structure and formation energy", "method": {"name": "r²SCAN", "program": "dft", "known_error": "On alloys and other crystals with few anions or none in our tests, it missed measured formation enthalpies by 0.05 eV per atom and volumes by 1.5% on average. Its competing phases and elements may have used any of our builds. Put on one zero, their energies agreed within 0.13 meV per atom in nine of ten, but about one magnetic run in fifty ended in another state."}, "notes": ["A learned potential took the relaxation's first steps, and DFT finished it. No distortion of lower symmetry was looked for, except any that an order of spins or orbitals brings, so the crystal may be unstable against one.", "The hull is built from a list of measured and predicted phases of these elements, in the same method. Most of those were relaxed by a learned potential and then loosely by DFT, which in a few left the potential's cell as it was.", "In our tests the cohesive energies of 22 transition metals missed by 0.4 eV per atom on average, and a compound carries its elements' errors in proportion.", "The states at the Fermi level are averaged over about 0.1 eV.", "A label such as Pd1 counts that element's sites, in the structure's order.", "The formation energy is relative to hcp Y (ferromagnetic in r²SCAN, unlike the real metal; the moments lower that metal by about 40 meV per Y atom), fcc Pd (ferromagnetic in r²SCAN, unlike the real metal; the moments lower that metal by about 10 meV per Pd atom) and hcp Zn.", "Our list of phases has no other structure of this formula, so none was compared."], "structure": {"cell": {"a": 4.109, "b": 12.44, "c": 7.089}, "sites": [["Y", "2a", 0, 0, 0], ["Pd", "4l", 0, 0.5, 0.271], ["Pd", "8n", 0, 0.1708, 0.2658], ["Zn", "2d", 0, 0, 0.5], ["Zn", "4i", 0, 0.3213, 0], ["Zn", "4j", 0, 0.3358, 0.5]], "relaxed_in": "r²SCAN", "before_relaxation": {"source": "a calculated one from the Alexandria database", "space_group": "Cmmm", "cell": {"a": 4.162, "b": 12.583, "c": 7.148}, "sites": [["Y", "2a", 0, 0, 0], ["Pd", "4l", 0, 0.5, 0.27], ["Pd", "8n", 0, 0.1708, 0.2647], ["Zn", "2d", 0, 0, 0.5], ["Zn", "4i", 0, 0.3228, 0], ["Zn", "4j", 0, 0.3353, 0.5]]}}, "values": {"formation_energy_eV_per_atom": -0.622, "energy_above_hull_meV_per_atom": 48, "cohesive_energy_eV_per_atom": 3.63, "band_gap_eV": 0.0, "states_at_fermi_level_per_eV_per_atom": 0.28, "unenhanced_sommerfeld_coefficient_mJ_per_K2_per_mol_of_atoms": 0.67, "density_g_per_cm3": 9.66, "volume_Å3_per_atom": 15.1, "magnetic_order": "none", "dimensions_of_bonding": 3, "is_polar": false, "nearest_neighbours_Å": {"Pd–Zn": 2.61, "Y–Pd": 2.81}, "neighbours": {"Y": "8 Pd (4 at 2.81 and 4 at 2.84 Å) and 4 Zn at 3.03 Å [cuboctahedron]", "Pd1": "6 Zn (2 at 2.61, 2 at 2.62 and 2 at 2.94 Å), 2 Y at 2.81 Å and 4 Pd at 2.96 Å", "Pd2": "7 Zn at 2.64 to 2.79 Å, 1 Y at 2.84 Å and 4 Pd (2 at 2.85 and 2 at 2.96 Å)", "Zn1": "8 Pd (4 at 2.62 and 4 at 2.70 Å) and 4 Zn at 2.90 Å [distorted cuboctahedron]", "Zn2": "8 Pd (2 at 2.66, 4 at 2.79 and 2 at 2.94 Å), 2 Zn at 2.72 Å and 2 Y at 3.03 Å [cuboctahedron]", "Zn3": "8 Pd (2 at 2.61 and 6 at 2.64 Å) and 4 Zn (2 at 2.90 and 2 at 2.96 Å) [distorted cuboctahedron]"}, "lowest_mixture_of_other_formulas": [{"formula": "PdZn", "space_group": "P4/mmm", "share_of_atoms": 0.667, "formation_energy_eV_per_atom": -0.596, "structure_is_from": "the Materials Project"}, {"formula": "YPd2Zn", "space_group": "P6_3/mmc", "share_of_atoms": 0.333, "formation_energy_eV_per_atom": -0.82, "structure_is_by_analogy": true}], "energy_above_that_mixture_meV_per_atom": 48}, "notes_on_the_results": {"notes": ["No lower state came from starting with parallel spins."]}, "run_times": {"relaxation_and_ground_state": ["The learned potential PET-MAD, first guess at the structure, which DFT may not use (12 atoms): 10 s on 4 vCPUs (Intel Xeon).", "r²SCAN single point, 5 runs (12 atoms): from 16 s (192 k-points, spin-polarised, light settings) to 39 s (480 k-points) on 4 vCPUs (AMD EPYC), summing to 2.0 min.", "r²SCAN relaxation (12 atoms, 216 k-points, 5 steps): 13 s on 16 vCPUs (AMD EPYC).", "r²SCAN single point with band energies (12 atoms, 240 k-points, bands at 208 k-points): 15 s on 16 vCPUs (AMD EPYC).", "Together these used 16 vCPU-minutes."]}}